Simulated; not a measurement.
{"material": "Ni₅Ga₃ on Si(110)", "family": "metallic compounds on silicon and germanium", "design": {"semiconductor": "Si", "face": "(110)", "contact": "Ni5Ga3"}, "name": "Ni₅Ga₃ on Si(110)", "semiconductor": "Si", "semiconductor_face": "(110)", "contact": "Ni5Ga3", "contact_structure": "relaxed from COD 1523251", "contact_space_group": "Cmmm", "spin": "none, so any magnetic order is left out", "terminating_element": null, "segregated_element": null, "method": "Periodic cells of alternating semiconductor and contact, each with two interfaces and its own orientation of the contact, which takes the strain. The learned potential PET-MAD chose each cell's endings and arrangement. Our DFT code then relaxed all but the semiconductor's middle in r²SCAN (PAW, 480 eV). A barrier joins r²SCAN's Fermi level to the bulk's HSE06 band edges through the electrostatic potential in that middle, with spin–orbit coupling in the valence edge. It and the interface energy are means of the cell's two interfaces. The interface energy is against the bulk semiconductor and the strained contact, whose strain energy is the learned potential's, at the chemical potentials given, which are in the middle of any range that is left free, and against the pure element for any added atoms. That with no reservoir has each cell at the potentials that favour it least, of those that the two crystals allow. A relaxation has settled once its forces are under 0.12 eV/Å and the next step promises under 0.03 eV, or once they are under 0.35 eV/Å and two steps have gained under 0.03 eV.", "check_against_measurements": {"summary": "This method failed its comparison with measurements on such contacts. Against published barriers of 12 compound contacts on Si and Ge, half of them sputtered nitrides and most with one reading, it was 0.30 eV off (root mean square). The difference between two contacts was 0.36 eV off, which is worse than the 0.26 eV of predicting none, and had the right sign in only 7 of 18 pairs that differ by 0.2 eV or more. Three of the nitrides, including the worst miss, had an amorphous layer at the interface, which the calculation lacks, but it fails without them too. SiGe and interface energies are unchecked. So these values are this method's, and aren't known to be a real contact's.", "properties": {}}, "notes": ["every interface is clean and at 0 K; the search lets the outer 3 to 4 Å of each crystal mix, which for a reactive metal can take up most or all of the contact, as that may be only 11 Å thick", "the search is short and can miss the lowest arrangement, and the barriers have no image lowering or band bending", "the k-mesh is shifted to leave out the zone's centre, so states at a band's very edge aren't sampled; a negative barrier means that the Fermi level lies in the band, and its size is rough", "VASP supplied the band edges' small steps from the k-mesh to the true extrema, and the spin–orbit shift"], "caution": "Some of these results are doubtful; see the notes after them.", "electron_barrier_eV": 0.55, "hole_barrier_eV": 0.57, "hse06_band_gap_eV": 1.12, "interface_energy_J_per_m2": 0.18, "interface_energy_with_no_reservoir_J_per_m2": 0.55, "values_are": "means over the cells", "cells_without_a_result": 0, "barrier_standard_error_eV": 0.14, "barrier_standard_error_is": "from the 0.14 eV by which such a contact's cells usually scatter", "chemical_potentials_against_the_elements_eV": {"Si": 0.0, "Ni": -0.29, "Ga": -0.48}, "cells": [{"contact_face": "(100)", "contact_strains_percent": [3.4, -1.9], "area_angstrom2": 83.7, "formula": "Ga37Ni75Si104", "electron_barrier_eV": 0.55, "hole_barrier_eV": 0.57, "interface_energy_J_per_m2": 0.18, "k_mesh": [4, 4, 1], "largest_force_eV_per_angstrom": 0.04, "relaxation_settled": true, "thickest_mixed_layer_angstrom": 2.1, "contact_atoms": 112, "contact_atoms_over_3.6_angstrom_from_the_semiconductors": 63, "structure_from_the_learned_potential": {"lattice_angstrom": [[7.693, 0.0, 0.0], [0.0, 10.879, 0.0], [0.092, -1.682, 39.364]], "species": ["Ga", "Ga", "Ga", "Ga", "Ga", "Ga", "Ni", "Ga", "Ni", "Ga", "Ga", "Ni", "Ni", "Ni", "Ni", "Ni", "Ni", "Ni", "Ni", "Ni", "Si", "Ni", "Ni", "Si", "Si", "Si", "Si", "Si", "Si", "Ni", "Ni", "Ni", "Ni", "Si", "Si", "Si", "Si", "Si", "Si", "Si", "Si", "Si", "Si", "Si", "Si", "Si", "Si", "Si", "Si", "Si", "Si", "Si", "Si", "Si", "Si", "Si", "Si", "Si", "Si", "Si", "Si", "Si", "Si", "Si", "Si", "Si", "Si", "Si", "Si", "Si", "Si", "Si", "Si", "Si", "Si", "Si", "Si", "Si", "Si", "Si", "Si", "Si", "Si", "Si", "Si", "Si", "Si", "Si", "Si", "Si", "Si", "Si", "Si", "Si", "Si", "Si", "Si", "Si", "Si", "Si", "Si", "Si", "Si", "Si", "Si", "Si", "Si", "Si", "Si", "Si", "Si", "Si", "Si", "Si", "Si", "Si", "Si", "Si", "Si", "Si", "Si", "Si", "Ni", "Ni", "Ni", "Ni", "Si", "Si", "Si", "Si", "Si", "Si", "Ga", "Si", "Si", "Ni", "Ni", "Ni", "Ni", "Ni", "Ni", "Ni", "Ni", "Ni", "Ga", "Ni", "Ga", "Ni", "Ga", "Ga", "Ga", "Ga", "Ga", "Ga", "Ga", "Ni", "Ni", "Ni", "Ni", "Ni", "Ni", "Ni", "Ni", "Ni", "Ni", "Ni", "Ni", "Ni", "Ga", "Ga", "Ga", "Ga", "Ga", "Ga", "Ni", "Ni", "Ni", "Ga", "Ga", "Ga", "Ni", "Ni", "Ni", "Ni", "Ni", "Ni", "Ni", "Ni", "Ni", "Ni", "Ni", "Ni", "Ga", "Ga", "Ga", "Ga", "Ga", "Ga", "Ni", "Ni", "Ni", "Ga", "Ga", "Ga", "Ni", "Ni", "Ni", "Ni", "Ni", "Ni", "Ni", "Ni", "Ni", "Ni", "Ni", "Ni"], "cartesian_positions_angstrom": [[5.581, 10.643, -14.913], [7.614, 1.608, -14.844], [2.125, 3.312, -14.728], [7.628, 8.816, -14.738], [5.488, 3.369, -14.719], [1.995, 10.727, -14.747], [3.788, 8.956, -14.695], [7.629, 5.224, -14.656], [3.812, 5.21, -14.62], [5.454, 7.049, -14.64], [2.087, 7.01, -14.598], [3.788, 1.446, -14.687], [7.633, 10.746, -13.298], [7.616, 3.286, -13.168], [5.702, 1.415, -13.137], [1.845, 8.939, -13.128], [5.676, 8.999, -13.071], [7.608, 7.058, -12.986], [1.862, 5.026, -12.987], [3.846, 3.277, -12.916], [3.894, 10.583, -12.891], [5.721, 5.188, -12.857], [3.752, 7.169, -12.783], [1.86, 2.791, -11.997], [7.65, 9.104, -11.765], [5.791, 3.143, -11.684], [0.02, 5.105, -11.714], [3.721, 5.17, -11.706], [5.709, 7.239, -11.647], [7.677, 1.6, -11.286], [3.798, 1.408, -11.242], [1.856, 10.53, -11.224], [5.802, 10.628, -11.192], [2.682, 8.319, -11.124], [3.854, 10.28, -10.043], [1.897, 1.532, -9.917], [5.743, 1.618, -9.892], [7.665, 10.629, -9.852], [0.069, 5.555, -9.449], [3.836, 5.498, -9.403], [5.785, 6.784, -9.382], [1.986, 6.915, -9.373], [1.928, 2.603, -7.775], [3.842, 9.615, -7.736], [5.783, 2.653, -7.759], [7.693, 9.616, -7.699], [0.036, 4.002, -7.708], [3.839, 3.969, -7.677], [5.765, 8.275, -7.619], [1.928, 8.282, -7.541], [5.772, 6.799, -5.776], [5.778, 1.374, -5.779], [1.922, 6.79, -5.741], [1.929, 1.353, -5.777], [-0.002, 0.032, -5.754], [0.004, 5.412, -5.789], [3.861, 0.028, -5.776], [3.845, 5.413, -5.787], [0.0, 9.519, -3.846], [0.0, 4.08, -3.846], [3.846, 9.519, -3.846], [3.846, 4.08, -3.846], [1.923, 2.72, -3.846], [1.923, 8.159, -3.846], [5.77, 2.72, -3.846], [5.77, 8.159, -3.846], [1.923, 1.36, -1.923], [1.923, 6.8, -1.923], [5.77, 1.36, -1.923], [5.77, 6.8, -1.923], [3.846, 5.44, -1.923], [3.846, 0.0, -1.923], [0.0, 5.44, -1.923], [0.0, 0.0, -1.923], [3.846, 4.08, 0.0], [3.846, 9.519, 0.0], [0.0, 4.08, 0.0], [0.0, 9.519, 0.0], [5.77, 8.159, 0.0], [5.77, 2.72, 0.0], [1.923, 8.159, 0.0], [1.923, 2.72, 0.0], [5.77, 6.8, 1.923], [5.77, 1.36, 1.923], [1.923, 6.8, 1.923], [1.923, 1.36, 1.923], [0.0, 0.0, 1.923], [0.0, 5.44, 1.923], [3.846, 0.0, 1.923], [3.846, 5.44, 1.923], [0.0, 9.519, 3.846], [0.0, 4.08, 3.846], [3.846, 9.519, 3.846], [3.846, 4.08, 3.846], [1.923, 2.72, 3.846], [1.923, 8.159, 3.846], [5.77, 2.72, 3.846], [5.77, 8.159, 3.846], [1.923, 1.38, 5.781], [1.922, 6.768, 5.745], [5.766, 1.378, 5.78], [5.764, 6.768, 5.747], [3.842, 5.442, 5.768], [3.843, -0.012, 5.786], [-0.004, 5.441, 5.778], [-0.004, -0.006, 5.783], [1.924, 2.85, 7.645], [5.761, 2.848, 7.644], [-0.007, 9.36, 7.629], [3.839, 9.4, 7.651], [1.93, 8.041, 7.702], [5.745, 8.041, 7.706], [-0.007, 4.179, 7.773], [3.846, 4.203, 7.766], [1.927, 1.317, 9.36], [-0.003, -0.006, 9.381], [5.772, 1.327, 9.368], [3.855, 0.019, 9.41], [1.75, 7.115, 9.883], [-0.009, 5.301, 9.894], [5.875, 7.134, 9.907], [3.853, 5.26, 9.917], [0.062, 8.754, 10.467], [3.738, 7.128, 11.224], [1.85, 5.317, 11.304], [5.862, 5.38, 11.356], [1.926, 1.806, 11.61], [5.755, 1.798, 11.628], [3.847, 10.444, 11.71], [2.033, 8.741, 11.698], [7.674, 10.661, 11.774], [3.853, 3.783, 11.73], [5.617, 8.567, 11.883], [0.012, 4.053, 12.14], [7.522, 6.577, 12.638], [-0.006, 1.813, 12.803], [3.836, 1.645, 12.895], [1.951, 10.756, 12.952], [5.73, 10.734, 12.986], [0.067, 8.796, 13.014], [2.017, 3.516, 13.076], [5.681, 3.532, 13.082], [2.026, 7.089, 13.205], [3.848, 5.399, 13.314], [6.002, 5.397, 14.647], [0.03, 10.791, 14.666], [3.868, 10.754, 14.683], [0.012, 3.552, 14.661], [3.919, 7.276, 14.693], [1.707, 1.698, 14.708], [1.73, 5.303, 14.754], [6.026, 1.696, 14.719], [6.057, 8.971, 14.781], [3.868, 3.475, 14.768], [1.747, 8.974, 14.769], [0.036, 7.093, 14.825], [3.878, 1.673, 16.253], [3.89, 5.369, 16.2], [3.897, 8.999, 16.247], [1.94, 3.493, 16.343], [1.986, 7.164, 16.388], [1.968, 10.794, 16.361], [5.805, 3.519, 16.32], [5.784, 7.165, 16.372], [5.8, 10.8, 16.375], [0.031, 1.698, 16.519], [0.006, 5.311, 16.515], [0.046, 8.997, 16.556], [5.583, 1.724, 18.035], [5.575, 5.33, 18.007], [5.588, 8.979, 18.054], [2.178, 1.712, 18.042], [2.187, 5.33, 17.996], [2.187, 8.978, 18.05], [3.881, 3.53, 17.993], [3.888, 7.159, 18.038], [3.883, 10.78, 18.063], [0.03, 3.515, 18.026], [0.039, 7.146, 18.009], [0.038, 10.794, 18.059], [0.036, 1.73, 19.552], [0.042, 5.335, 19.523], [0.038, 8.954, 19.537], [5.796, 3.537, 19.679], [5.811, 7.133, 19.676], [5.807, 10.796, 19.71], [1.967, 3.542, 19.676], [1.959, 7.127, 19.67], [1.961, 10.793, 19.714], [3.883, 1.756, 19.829], [3.88, 5.321, 19.812], [3.884, 8.947, 19.856], [1.736, 1.752, 21.349], [1.737, 5.333, 21.359], [1.739, 8.937, 21.322], [6.034, 1.757, 21.343], [6.029, 5.322, 21.33], [6.027, 8.947, 21.328], [0.041, 3.545, 21.347], [0.041, 7.126, 21.342], [0.043, 10.793, 21.339], [3.877, 3.547, 21.376], [3.876, 7.11, 21.344], [3.88, 10.808, 21.309], [3.888, 1.722, 22.871], [3.861, 5.336, 22.924], [3.851, 8.967, 22.785], [1.963, 3.546, 23.07], [1.958, 7.122, 23.042], [1.975, 10.791, 22.958], [5.801, 3.553, 23.049], [5.8, 7.094, 22.985], [5.782, 10.814, 22.922], [0.038, 1.775, 23.152], [0.026, 5.312, 23.165], [0.05, 8.942, 23.091]]}, "structure_relaxed_in_r2scan": {"lattice_angstrom": [[7.693, 0.0, 0.0], [0.0, 10.879, 0.0], [0.086, -1.688, 39.418]], "species": ["Ga", "Ga", "Ga", "Ga", "Ga", "Ga", "Ni", "Ga", "Ni", "Ga", "Ga", "Ni", "Ni", "Ni", "Ni", "Ni", "Ni", "Ni", "Ni", "Ni", "Si", "Ni", "Ni", "Si", "Si", "Si", "Si", "Si", "Si", "Ni", "Ni", "Ni", "Ni", "Si", "Si", "Si", "Si", "Si", "Si", "Si", "Si", "Si", "Si", "Si", "Si", "Si", "Si", "Si", "Si", "Si", "Si", "Si", "Si", "Si", "Si", "Si", "Si", "Si", "Si", "Si", "Si", "Si", "Si", "Si", "Si", "Si", "Si", "Si", "Si", "Si", "Si", "Si", "Si", "Si", "Si", "Si", "Si", "Si", "Si", "Si", "Si", "Si", "Si", "Si", "Si", "Si", "Si", "Si", "Si", "Si", "Si", "Si", "Si", "Si", "Si", "Si", "Si", "Si", "Si", "Si", "Si", "Si", "Si", "Si", "Si", "Si", "Si", "Si", "Si", "Si", "Si", "Si", "Si", "Si", "Si", "Si", "Si", "Si", "Si", "Si", "Si", "Si", "Ni", "Ni", "Ni", "Ni", "Si", "Si", "Si", "Si", "Si", "Si", "Ga", "Si", "Si", "Ni", "Ni", "Ni", "Ni", "Ni", "Ni", "Ni", "Ni", "Ni", "Ga", "Ni", "Ga", "Ni", "Ga", "Ga", "Ga", "Ga", "Ga", "Ga", "Ga", "Ni", "Ni", "Ni", "Ni", "Ni", "Ni", "Ni", "Ni", "Ni", "Ni", "Ni", "Ni", "Ni", "Ga", "Ga", "Ga", "Ga", "Ga", "Ga", "Ni", "Ni", "Ni", "Ga", "Ga", "Ga", "Ni", "Ni", "Ni", "Ni", "Ni", "Ni", "Ni", "Ni", "Ni", "Ni", "Ni", "Ni", "Ga", "Ga", "Ga", "Ga", "Ga", "Ga", "Ni", "Ni", "Ni", "Ga", "Ga", "Ga", "Ni", "Ni", "Ni", "Ni", "Ni", "Ni", "Ni", "Ni", "Ni", "Ni", "Ni", "Ni"], "cartesian_positions_angstrom": [[5.566, 10.648, -14.929], [7.61, 1.626, -14.883], [2.122, 3.335, -14.752], [7.638, 8.807, -14.736], [5.487, 3.369, -14.729], [1.998, 10.712, -14.772], [3.782, 8.944, -14.714], [7.628, 5.233, -14.659], [3.817, 5.221, -14.659], [5.447, 7.059, -14.637], [2.098, 7.013, -14.602], [3.78, 1.437, -14.665], [7.655, 10.774, -13.302], [7.652, 3.283, -13.189], [5.712, 1.404, -13.124], [1.858, 8.948, -13.11], [5.69, 9.02, -13.084], [7.583, 7.06, -12.983], [1.894, 5.007, -12.979], [3.853, 3.296, -12.928], [3.875, 10.539, -12.872], [5.728, 5.174, -12.857], [3.732, 7.162, -12.777], [1.878, 2.738, -12.027], [7.649, 9.112, -11.778], [5.819, 3.151, -11.7], [0.027, 5.112, -11.75], [3.749, 5.186, -11.71], [5.697, 7.247, -11.67], [7.676, 1.6, -11.279], [3.802, 1.383, -11.277], [1.84, 10.528, -11.219], [5.796, 10.606, -11.169], [2.736, 8.32, -11.096], [3.832, 10.258, -10.035], [1.911, 1.515, -9.931], [5.736, 1.62, -9.913], [7.668, 10.628, -9.853], [0.058, 5.535, -9.462], [3.831, 5.497, -9.4], [5.783, 6.8, -9.392], [1.968, 6.916, -9.384], [1.926, 2.585, -7.777], [3.835, 9.631, -7.723], [5.778, 2.633, -7.762], [7.69, 9.626, -7.694], [0.03, 3.984, -7.72], [3.835, 3.96, -7.679], [5.762, 8.282, -7.625], [1.922, 8.279, -7.546], [5.771, 6.8, -5.782], [5.776, 1.373, -5.77], [1.919, 6.787, -5.743], [1.928, 1.352, -5.77], [-0.002, 0.033, -5.746], [-0.0, 5.406, -5.8], [3.858, 0.031, -5.762], [3.845, 5.411, -5.79], [0.0, 9.519, -3.846], [0.0, 4.08, -3.846], [3.846, 9.519, -3.846], [3.846, 4.08, -3.846], [1.923, 2.72, -3.846], [1.923, 8.159, -3.846], [5.77, 2.72, -3.846], [5.77, 8.159, -3.846], [1.923, 1.36, -1.923], [1.923, 6.8, -1.923], [5.77, 1.36, -1.923], [5.77, 6.8, -1.923], [3.846, 5.44, -1.923], [3.846, 0.0, -1.923], [0.0, 5.44, -1.923], [0.0, 0.0, -1.923], [3.846, 4.08, 0.0], [3.846, 9.519, 0.0], [0.0, 4.08, 0.0], [0.0, 9.519, 0.0], [5.77, 8.159, 0.0], [5.77, 2.72, 0.0], [1.923, 8.159, 0.0], [1.923, 2.72, 0.0], [5.77, 6.8, 1.923], [5.77, 1.36, 1.923], [1.923, 6.8, 1.923], [1.923, 1.36, 1.923], [0.0, 0.0, 1.923], [0.0, 5.44, 1.923], [3.846, 0.0, 1.923], [3.846, 5.44, 1.923], [0.0, 9.519, 3.846], [0.0, 4.08, 3.846], [3.846, 9.519, 3.846], [3.846, 4.08, 3.846], [1.923, 2.72, 3.846], [1.923, 8.159, 3.846], [5.77, 2.72, 3.846], [5.77, 8.159, 3.846], [1.921, 1.384, 5.786], [1.927, 6.768, 5.733], [5.767, 1.38, 5.784], [5.764, 6.769, 5.736], [3.846, 5.441, 5.76], [3.843, -0.009, 5.789], [-0.002, 5.444, 5.767], [-0.003, -0.009, 5.78], [1.922, 2.865, 7.647], [5.771, 2.856, 7.647], [-0.006, 9.361, 7.616], [3.838, 9.393, 7.647], [1.93, 8.027, 7.693], [5.746, 8.031, 7.697], [-0.005, 4.209, 7.771], [3.852, 4.216, 7.766], [1.922, 1.322, 9.351], [0.004, -0.035, 9.387], [5.784, 1.323, 9.358], [3.855, 0.015, 9.406], [1.746, 7.149, 9.89], [-0.011, 5.331, 9.908], [5.88, 7.154, 9.906], [3.858, 5.262, 9.93], [0.059, 8.737, 10.508], [3.744, 7.109, 11.239], [1.855, 5.315, 11.278], [5.846, 5.371, 11.336], [1.932, 1.817, 11.608], [5.766, 1.783, 11.627], [3.842, 10.447, 11.722], [2.041, 8.743, 11.719], [7.663, 10.66, 11.792], [3.86, 3.771, 11.748], [5.613, 8.571, 11.869], [0.008, 4.062, 12.102], [7.512, 6.593, 12.632], [0.01, 1.833, 12.793], [3.845, 1.658, 12.868], [1.943, 10.771, 12.936], [5.724, 10.722, 12.977], [0.063, 8.791, 13.043], [2.006, 3.532, 13.077], [5.694, 3.524, 13.077], [2.025, 7.063, 13.196], [3.846, 5.396, 13.32], [5.997, 5.392, 14.647], [0.028, 10.801, 14.676], [3.86, 10.766, 14.668], [0.006, 3.555, 14.661], [3.912, 7.281, 14.706], [1.695, 1.7, 14.705], [1.726, 5.298, 14.779], [6.033, 1.687, 14.711], [6.058, 8.986, 14.799], [3.872, 3.455, 14.768], [1.738, 8.978, 14.777], [0.028, 7.092, 14.837], [3.88, 1.667, 16.28], [3.888, 5.36, 16.2], [3.894, 9.021, 16.239], [1.941, 3.479, 16.365], [1.988, 7.167, 16.41], [1.964, 10.807, 16.382], [5.806, 3.504, 16.343], [5.774, 7.162, 16.378], [5.806, 10.813, 16.405], [0.028, 1.698, 16.542], [-0.003, 5.301, 16.523], [0.048, 9.006, 16.577], [5.576, 1.723, 18.061], [5.566, 5.336, 18.012], [5.573, 8.969, 18.058], [2.186, 1.711, 18.066], [2.195, 5.333, 18.006], [2.203, 8.973, 18.057], [3.883, 3.537, 18.013], [3.89, 7.156, 18.059], [3.886, 10.776, 18.081], [0.031, 3.52, 18.047], [0.034, 7.145, 18.006], [0.038, 10.79, 18.082], [0.037, 1.724, 19.569], [0.044, 5.348, 19.542], [0.037, 8.946, 19.55], [5.797, 3.543, 19.694], [5.814, 7.135, 19.706], [5.808, 10.787, 19.725], [1.966, 3.545, 19.695], [1.953, 7.131, 19.696], [1.959, 10.785, 19.72], [3.881, 1.749, 19.85], [3.88, 5.332, 19.834], [3.884, 8.949, 19.884], [1.73, 1.744, 21.377], [1.731, 5.332, 21.372], [1.729, 8.945, 21.35], [6.039, 1.753, 21.364], [6.037, 5.321, 21.351], [6.036, 8.95, 21.353], [0.042, 3.542, 21.354], [0.041, 7.13, 21.376], [0.046, 10.79, 21.367], [3.88, 3.544, 21.388], [3.876, 7.116, 21.373], [3.871, 10.807, 21.338], [3.883, 1.73, 22.9], [3.865, 5.334, 22.938], [3.845, 8.965, 22.82], [1.968, 3.56, 23.078], [1.953, 7.107, 23.053], [1.974, 10.791, 23.0], [5.798, 3.563, 23.064], [5.805, 7.087, 23.016], [5.771, 10.817, 22.947], [0.031, 1.8, 23.171], [0.031, 5.302, 23.178], [0.045, 8.934, 23.134]]}}], "notes_on_the_results": {"notes": ["in its cell the two crystals have mixed, so the interface isn't abrupt: the barrier there is that of the mixed layer found, and not of the contact's own crystal and face, and the interface energy includes the heat of that reaction, as far as this thin cell and short search let it go", "the search could add or remove atoms at the chemical potentials given, as if from a reservoir, and the interface energy includes what that gained; had the two crystals been their only source, with pure elements left over, the same cells would give 0.55 J/m², or less if those elements reacted in turn"]}, "run_times": ["structure search with the learned potential PET-MAD, 3 runs (191 to 275 atoms): 955 to 2,003 s each on 16 vCPUs (AMD EPYC).", "r²SCAN relaxation in our DFT code (216 atoms): 265 s on 16 vCPUs (AMD EPYC).", "r²SCAN single point in our DFT code (216 atoms): 1,057 s on 60 vCPUs (AMD EPYC)."]}